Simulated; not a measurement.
{"formula": "ZrRhCu2", "space_group": "I-4m2", "property": "relaxed structure and formation energy", "method": {"name": "r²SCAN", "program": "dft", "known_error": "On alloys and other crystals with few anions or none in our tests, it missed measured formation enthalpies by 0.05 eV per atom and volumes by 1.5% on average. Its competing phases and elements may have used any of our builds. Put on one zero, their energies agreed within 0.13 meV per atom in nine of ten, but about one magnetic run in fifty ended in another state."}, "notes": ["A learned potential took the relaxation's first steps, and DFT finished it. No distortion of lower symmetry was looked for, except any that an order of spins or orbitals brings, so the crystal may be unstable against one.", "The hull is built from a list of measured and predicted phases of these elements, in the same method. Most of those were relaxed by a learned potential and then loosely by DFT, which in a few left the potential's cell as it was.", "In our tests the cohesive energies of 22 transition metals missed by 0.4 eV per atom on average, and a compound carries its elements' errors in proportion.", "The states at the Fermi level are averaged over about 0.1 eV.", "A label such as Cu1 counts that element's sites, in the structure's order.", "The formation energy is relative to ω-Zr (lower in r²SCAN than its usual form), fcc Rh and fcc Cu."], "values": {"formation_energy_eV_per_atom": -0.382, "energy_above_hull_meV_per_atom": 64, "cohesive_energy_eV_per_atom": 5.11, "band_gap_eV": 0.0, "states_at_fermi_level_per_eV_per_atom": 0.43, "unenhanced_sommerfeld_coefficient_mJ_per_K2_per_mol_of_atoms": 1.02, "density_g_per_cm3": 9.18, "volume_Å3_per_atom": 14.53, "magnetic_order": "none", "dimensions_of_bonding": 3, "is_polar": false, "nearest_neighbours_Å": {"Rh–Cu": 2.73, "Zr–Cu": 2.73}, "neighbours": {"Zr": "8 Cu (4 at 2.73 and 4 at 2.74 Å) and 4 Rh at 2.74 Å [cuboctahedron]", "Rh": "8 Cu (4 at 2.73 and 4 at 2.74 Å) and 4 Zr at 2.74 Å [cuboctahedron]", "Cu1": "4 Zr at 2.73 Å, 4 Rh at 2.74 Å and 4 Cu at 2.74 Å [cuboctahedron]", "Cu2": "4 Rh at 2.73 Å, 4 Zr at 2.74 Å and 4 Cu at 2.74 Å [cuboctahedron]"}, "shortest_distances_of_other_pairs_Å": {"Zr–Zr": 3.86, "Rh–Rh": 3.86}, "lowest_mixture_of_other_formulas": [{"formula": "ZrRhCu4", "space_group": "F-43m", "share_of_atoms": 0.75, "formation_energy_eV_per_atom": -0.304, "structure_is_from": "Alexandria"}, {"formula": "ZrRh", "space_group": "Pnma", "share_of_atoms": 0.25, "formation_energy_eV_per_atom": -0.871, "structure_is_from": "the Materials Project"}], "energy_above_that_mixture_meV_per_atom": 64}, "structure": {"cell": {"a": 3.861, "c": 7.798}, "sites": [["Zr", "2a", 0, 0, 0], ["Rh", "2c", 0, 0.5, 0.25], ["Cu", "2b", 0, 0, 0.5], ["Cu", "2d", 0, 0.5, 0.75]], "relaxed_in": "r²SCAN", "before_relaxation": {"source": "a calculated one from the Alexandria database", "space_group": "I-4m2", "cell": {"a": 3.896, "c": 7.905}, "sites": [["Zr", "2a", 0, 0, 0], ["Rh", "2c", 0, 0.5, 0.25], ["Cu", "2b", 0, 0, 0.5], ["Cu", "2d", 0, 0.5, 0.75]]}}, "notes_on_the_results": {"notes": ["Another structure of this formula, one from Alexandria in space group I4/mmm, lies 62 meV per atom below the crystal. That structure has a formation energy of −0.444 eV per atom and 14.5 Å³ per atom, and is listed with 4 atoms in its primitive cell. On its own mesh of k-points, that structure's gap is zero in r²SCAN.", "No lower state came from starting with parallel or opposed spins."]}, "run_times": {"relaxation_and_ground_state": ["The learned potential PET-MAD, first guess at the structure, which DFT may not use (4 atoms): 13 s on 4 vCPUs (AMD EPYC).", "r²SCAN single point, 8 runs: from 5 s (4 atoms, 147 k-points, spin-polarised) to 40 s (8 atoms, 300 k-points, spin-polarised, light settings) on 4 vCPUs (Intel Xeon), summing to 2.2 min.", "r²SCAN relaxation (4 atoms, 800 k-points, 5 steps): 19 s on 4 vCPUs (Intel Xeon).", "r²SCAN relaxation (4 atoms, 3,456 k-points, 4 steps): 7 s on 16 vCPUs (AMD EPYC).", "r²SCAN single point with band energies (4 atoms, 800 k-points, bands at 301 k-points): 23 s on 4 vCPUs (Intel Xeon).", "Together these used 14 vCPU-minutes."]}}